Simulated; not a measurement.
{"formula": "Sc5Al3", "space_group": "I4/mmm", "property": "a calculation that gave no result", "of": {"calculation": "magnetocrystalline anisotropy", "settings": {"functional": "r2SCAN", "self-consistent": false}}, "method": {"name": "magnetocrystalline anisotropy, for the crystal as relaxed in r²SCAN", "program": "dft"}, "notes": ["The remaining notes are on the crystal's structure and ground state.", "r²SCAN can give a metal moments that are too large, or that the real one lacks, and can choose the wrong order."], "structure": {"cell": {"a": 4.592, "c": 15.693}, "sites": [["Sc", "2a", 0, 0, 0], ["Sc", "8g", 0, 0.5, 0.1332], ["Al", "2b", 0, 0, 0.5], ["Al", "4e", 0, 0, 0.2479]], "relaxed_in": "r²SCAN", "starting_structure": "a calculated one from the Alexandria database"}, "ground_state": {"method": "r²SCAN", "program": "dft", "energy_above_hull_meV_per_atom": 41, "magnetic_order": "antiferromagnetic"}, "notes_on_the_results": {"notes": ["The anisotropy is not settled, since the spins' response to spin–orbit coupling could not be solved."]}, "run_times": {"this_calculation": ["r²SCAN single point with force-theorem magnetic anisotropy, stopped by an error (16 atoms, 128 k-points, spin-polarised): 30 s on 16 vCPUs (AMD EPYC)."]}}